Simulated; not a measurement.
{"conductor": "Rh (fcc)", "grain_boundary": "asymmetric 52.2° boundary (3 -4 0)/(2 -11 10) (Σ75)", "guest": "O", "series": ["One O atom in each repeat of the asymmetric 52.2° boundary (3 -4 0)/(2 -11 10) (Σ75) of Rh (fcc)"], "method_of_the_energies": "Plane-wave PAW DFT in our DFT code, at 0 K, without vibrations or spin–orbit coupling. The periodic cell has 236 atoms, and two boundaries about 15 Å apart, which an inversion makes alike. r²SCAN relaxed its atoms (to 0.015 eV/Å, on a coarser mesh, and without the program's test for saddles) and its third vector. The energies are single points on a mesh of 20 k-points in the whole zone, in a single layer along the normal, with a Gaussian smearing of 0.15 eV extrapolated to none, and with the search for lower electronic states on. Those in PBEsol and RPBE are on r²SCAN's structures, scaled evenly to each method's own bulk volume. The plane waves fade out smoothly around 540 eV in r²SCAN, 510 eV in PBEsol and 510 eV in RPBE. The segregation energy is the cost of moving the guest to the boundary from the perfect crystal, so a negative one favours the boundary. In the perfect crystal the guest has the lowest of 3 forms that r²SCAN relaxed, in holes that a learned potential proposed or in an atom's place. That cell is fixed, and has 144 sites and 72 k-points. Any of the host's atoms that are gained or lost count at the bulk's energy. The clean boundary has the same cutoffs and k-points.", "method_of_the_resistance": "Landauer transmission at zero bias between two semi-infinite perfect crystals, from plane-wave PAW DFT in our DFT code, in r²SCAN, PBEsol and LAK (the meta-GGA of Lebeda, Aschebrock and Kümmel), all on one structure. The junction's potential comes from a slab of 353 atoms, with about 15 Å or more of each crystal, k-points that span 38 Å or more, a Gaussian smearing of 0.1 eV and no search for lower electronic states. Each crystal's potential comes from a bulk run of its own. The plane waves fade out smoothly around 540 eV in r²SCAN, 510 eV in PBEsol and 570 eV in LAK. The conductance per area, G, is averaged over the electrons' energies at 300 K, with the atoms at rest, and is summed over 52 inequivalent k-points in r²SCAN, on a fixed mesh of 10×10. With G₁ and G₂ the perfect crystals' ballistic conductances, the specific resistance is 1/G − (1/G₁ + 1/G₂)/2, a formula that takes the arriving electrons' directions to be randomised. 1 fΩ m² is 10⁻¹⁵ Ω m². The junction is one boundary of the periodic cell, cut midway to the next on each side, and not relaxed again. The program's second, refined self-consistent run was left out.", "structure_found_by": "The clean boundary is the lowest that r²SCAN relaxed after a search on learned potentials. The learned potential PET-MAD relaxed one O atom in each of 190 of the boundary's holes, which gave 164 unlike sites that lie within 4 Å of its plane and beside a disturbed atom. This series takes that potential's three lowest, and others spread evenly over its ranks. This one was number 116 from the lowest, and r²SCAN relaxed it, with no annealing. The guests repeat with the cell.", "tests": "For three lone O and C atoms at such boundaries in Ru and Cu, finer meshes at the boundary changed the segregation energy by at most 0.025 eV (2.5%). A finer sum over k-points, with 15 Å of each crystal in place of 11, changed the added resistance by at most 3% of itself. Thicker grains weren't tested with a guest. Without one, grains about 1.7 times as thick changed the resistance by 7% in MoSi2, by 4% in Cu and by under 2% in seven other conductors. On 15 ordered grain boundaries in 11 conductors, 25 Å of each crystal in the slab changed the resistance by at most 0.5%. As a second code, SIESTA with TBtrans repeated 21 of our smaller general boundaries and faults in PBEsol, on the same structures and by the same formula. Of those, 9 had guests, and all were drawn at random. Our DFT code's whole resistance differed from SIESTA's by a median 0.9%, and by at most 19%.", "lab_check": "We found no usable measurement of what a known amount of an impurity adds to a boundary's resistance. On elemental metals' clean boundaries this method missed its lab check, as in earlier studies, since real polycrystals resisted up to several times as much. These energies haven't been compared with measurements.", "geometry": {"chosen": "At random, from the boundaries with unlike planes on the two sides that fit a small periodic cell, are turned by over 15° and lie over 10° from a symmetric one, leaving out those near Σ3 to Σ11. It stands for a general boundary, but isn't a draw from a real film's.", "lower grain": {"plane": "(3 -4 0)", "along_x": "[4 3 1]"}, "upper grain": {"plane": "(2 -11 10)", "along_x": "[5 0 -1]"}, "disorientation_deg": 52.2, "that_smallest_equivalent_rotation's_axis_from_the_boundary's_normal_deg": 90, "sigma": 75, "largest_strain_of_either_grain_in_the_plane_percent": 0.0, "r²SCAN_lattice_constants_A": [3.801, 3.801, 3.801]}, "guests_per_nm2": 0.92, "segregation_energy_eV": {"r²SCAN": -0.37, "PBEsol": -0.44, "RPBE": -0.38}, "resistance": {"r²SCAN": {"specific_resistance_fOhm_m2": 0.452, "conductance_per_fOhm_m2": 1.135, "perfect_crystal's_ballistic_conductance_per_fOhm_m2": {"lower grain": 2.34, "upper grain": 2.32}, "percent_of_channels_reflected": {"lower grain": 51.5, "upper grain": 51.0}, "percent_that_must_reflect_for_want_of_a_channel_at_the_same_wavevector_of_this_cell": {"lower grain": 3.0, "upper grain": 2.0}, "change_in_the_resistance_on_every_other_k_point_percent": 0.7}, "PBEsol": {"specific_resistance_fOhm_m2": 0.46, "conductance_per_fOhm_m2": 1.121, "perfect_crystal's_ballistic_conductance_per_fOhm_m2": {"lower grain": 2.33, "upper grain": 2.3}, "percent_of_channels_reflected": {"lower grain": 51.8, "upper grain": 51.3}, "percent_that_must_reflect_for_want_of_a_channel_at_the_same_wavevector_of_this_cell": {"lower grain": 3.0, "upper grain": 2.0}, "change_in_the_resistance_on_every_other_k_point_percent": 0.7}, "LAK": {"specific_resistance_fOhm_m2": 0.442, "conductance_per_fOhm_m2": 1.15, "perfect_crystal's_ballistic_conductance_per_fOhm_m2": {"lower grain": 2.35, "upper grain": 2.33}, "percent_of_channels_reflected": {"lower grain": 51.1, "upper grain": 50.7}, "percent_that_must_reflect_for_want_of_a_channel_at_the_same_wavevector_of_this_cell": {"lower grain": 3.0, "upper grain": 2.0}, "change_in_the_resistance_on_every_other_k_point_percent": 0.5}}, "its_range_across_methods_as_percent_of_their_mean": 3.9, "resistivity_that_one_such_boundary_across_a_line_every_10_nm_would_add_uOhm_cm": {"r²SCAN": 4.52, "PBEsol": 4.6, "LAK": 4.42}, "the_clean_boundary": {"r²SCAN_energy_J_m2": 1.53, "specific_resistance_fOhm_m2": {"r²SCAN": 0.414, "PBEsol": 0.423, "LAK": 0.403}}, "added_resistance": {"fOhm_m2": {"r²SCAN": 0.038, "PBEsol": 0.037, "LAK": 0.04}, "as_percent_of_the_clean": {"r²SCAN": 9.1, "PBEsol": 8.6, "LAK": 9.9}, "agreement": "Every method has the resistance rise.", "fOhm_m2_on_every_other_k_point": {"r²SCAN": 0.039, "PBEsol": 0.037, "LAK": 0.042}}, "the_boundary": {"about": "In r²SCAN, against the perfect crystal with as many atoms. An atom is disturbed if its dozen or so nearest neighbours lie, as a root mean square, over 0.27 Å from their places on either side. Those counts, the distances and the holes are of the host's atoms alone. A guest's neighbours reach to 1.25 times its shortest bond to another element, allowing for the atoms' sizes.", "guests": [{"height_over_the_boundary's_plane_A": 2.4, "neighbours_A": [["Rh", 1.97], ["Rh", 2.06], ["Rh", 2.11], ["Rh", 2.22], ["Rh", 2.29]], "Voronoi_volume_A3": 11.5, "Bader_charge_e": -0.89}], "the_guest_in_the_bulk": {"sort": "an added atom", "neighbours_A": [["Rh", 1.91], ["Rh", 1.91], ["Rh", 1.91], ["Rh", 1.91]], "Voronoi_volume_A3": 10.2, "Bader_charge_e": -0.87}, "farthest_that_a_host_atom_moved_A": 1.08, "with_the_guests": {"repeat's_area_A2": 108.3, "excess_volume_A3_per_A2": 0.38, "disturbed_atoms_per_nm2": 42.5, "thickness_of_their_layer_A": 8.7, "change_in_pairs_within_3.24_A_per_nm2": {"Rh–Rh": -27.7}, "shortest_distances_A": {"Rh–Rh": {"here": 2.39, "in_the_bulk": 2.69}}, "roomiest_hole's_distance_to_its_atoms_A": {"here": 2.18, "in_the_bulk": 1.9}}, "clean": {"repeat's_area_A2": 108.3, "excess_volume_A3_per_A2": 0.29, "disturbed_atoms_per_nm2": 36.0, "thickness_of_their_layer_A": 7.5, "change_in_pairs_within_3.24_A_per_nm2": {"Rh–Rh": -22.2}, "shortest_distances_A": {"Rh–Rh": {"here": 2.46, "in_the_bulk": 2.69}}, "roomiest_hole's_distance_to_its_atoms_A": {"here": 2.19, "in_the_bulk": 1.9}}}, "structure": {"repeat_in_the_plane_A": [[9.6897, 0.0, 0.0], [2.2361, 11.1804, 0.0]], "lower_crystal": {"fills_the_heights_below_A": 0.0, "vectors_A": [[0.7454, 3.7268, 0.0], [-8.9443, 3.7268, 0.0], [-2.6088, 0.5218, 0.3801]], "atoms_A": [["Rh", 6.895, 3.466, -0.19]]}, "atoms_between_A": [["Rh", 5.027, 7.709, 0.19], ["Rh", 3.545, 0.261, 0.196], ["Rh", 4.292, 3.989, 0.202], ["Rh", 2.425, 8.235, 0.562], ["Rh", 1.678, 4.509, 0.574], ["Rh", 0.933, 0.78, 0.576], ["Rh", 9.5, 8.757, 0.926], ["Rh", 8.012, 1.304, 0.955], ["Rh", 8.761, 5.036, 0.962], ["Rh", 6.893, 9.277, 1.329], ["Rh", 6.149, 5.553, 1.335], ["Rh", 5.408, 1.827, 1.336], ["Rh", 3.536, 6.069, 1.707], ["Rh", 4.29, 9.807, 1.707], ["Rh", 2.801, 2.347, 1.715], ["Rh", 11.368, 10.322, 2.083], ["Rh", 10.624, 6.604, 2.087], ["Rh", 9.874, 2.868, 2.088], ["Rh", 8.753, 10.843, 2.456], ["Rh", 8.005, 7.126, 2.464], ["Rh", 7.266, 3.393, 2.475], ["Rh", 5.393, 7.639, 2.844], ["Rh", 3.913, 0.193, 2.851], ["Rh", 4.658, 3.911, 2.863], ["Rh", 2.799, 8.174, 3.212], ["Rh", 2.053, 4.416, 3.234], ["Rh", 1.303, 0.712, 3.236], ["Rh", 9.885, 8.688, 3.591], ["Rh", 8.368, 1.234, 3.602], ["Rh", 9.129, 4.967, 3.603], ["Rh", 7.241, 9.208, 3.981], ["Rh", 6.51, 5.486, 3.991], ["Rh", 5.776, 1.754, 4.021], ["Rh", 4.65, 9.763, 4.356], ["Rh", 3.902, 5.981, 4.37], ["Rh", 3.174, 2.265, 4.385], ["Rh", 1.327, 6.503, 4.727], ["Rh", 0.56, 2.775, 4.733], ["Rh", 2.054, 10.259, 4.769], ["Rh", 9.089, 10.743, 5.081], ["Rh", 8.384, 7.068, 5.102], ["Rh", 7.624, 3.33, 5.168], ["Rh", 5.766, 7.581, 5.512], ["Rh", 4.29, 0.153, 5.522], ["Rh", 5.019, 3.805, 5.522], ["Rh", 3.185, 8.087, 5.829], ["Rh", 2.42, 4.297, 5.934], ["Rh", 1.69, 0.673, 5.962], ["Rh", 10.301, 8.548, 6.213], ["Rh", 9.531, 4.912, 6.232], ["Rh", 8.722, 1.12, 6.249], ["Rh", 6.909, 5.47, 6.581], ["Rh", 7.615, 9.1, 6.684], ["Rh", 6.106, 1.733, 6.772], ["Rh", 5.091, 9.662, 6.948], ["Rh", 4.322, 5.884, 7.007], ["Rh", 0.722, 2.735, 7.291], ["Rh", 1.732, 6.419, 7.416], ["Rh", 2.45, 10.265, 7.519], ["Rh", 9.486, 10.486, 7.596], ["Rh", 8.815, 6.911, 7.714], ["Rh", 8.005, 3.585, 7.856], ["Rh", 3.928, 3.437, 7.966], ["Rh", 4.14, 0.553, 8.048], ["Rh", 3.643, 7.995, 8.359], ["Rh", 6.22, 7.551, 8.364], ["Rh", 7.866, 1.305, 8.759], ["Rh", 10.617, 8.509, 8.794], ["Rh", 6.088, 4.886, 8.927], ["Rh", 1.593, 4.418, 9.008], ["Rh", 2.02, 1.653, 9.047], ["Rh", 4.472, 10.277, 9.314], ["Rh", 5.612, 2.278, 9.54], ["Rh", 3.751, 5.672, 9.578], ["Rh", 8.185, 10.805, 9.721], ["Rh", 8.903, 5.413, 9.821], ["Rh", 8.386, 8.175, 9.867], ["Rh", 9.457, 2.842, 9.992], ["Rh", 9.699, 0.128, 10.148], ["Rh", 2.676, 8.769, 10.544], ["Rh", 3.389, 3.31, 10.59], ["Rh", 3.785, 0.67, 10.749], ["Rh", 6.278, 9.191, 10.799], ["Rh", 6.663, 6.56, 10.899], ["O", 2.916, 6.771, 10.987], ["Rh", 7.111, 3.881, 11.078], ["Rh", 7.492, 1.233, 11.257], ["Rh", 10.045, 9.767, 11.286], ["Rh", 10.375, 7.134, 11.389], ["Rh", 1.094, 4.461, 11.575], ["Rh", 1.515, 1.784, 11.696], ["Rh", 4.15, 10.364, 11.931], ["Rh", 4.871, 4.963, 12.025], ["Rh", 4.502, 7.654, 12.057], ["Rh", 5.243, 2.348, 12.221], ["Rh", 7.856, 10.839, 12.379], ["Rh", 8.203, 8.181, 12.485], ["Rh", 8.576, 5.551, 12.552], ["Rh", 8.961, 2.873, 12.711], ["Rh", 9.326, 0.215, 12.858], ["Rh", 2.593, 6.096, 13.072], ["Rh", 2.25, 8.771, 13.095], ["Rh", 2.981, 3.424, 13.203], ["Rh", 3.388, 0.776, 13.399], ["Rh", 5.985, 9.286, 13.496], ["Rh", 6.354, 6.632, 13.61], ["Rh", 6.729, 3.987, 13.727], ["Rh", 7.097, 1.312, 13.87], ["Rh", 9.699, 9.831, 14.016], ["Rh", 10.058, 7.192, 14.132], ["Rh", 10.436, 4.527, 14.219], ["Rh", 1.13, 1.861, 14.365], ["Rh", 3.749, 10.399, 14.55], ["Rh", 4.486, 5.071, 14.694], ["Rh", 4.131, 7.737, 14.707], ["Rh", 4.868, 2.421, 14.88], ["Rh", 7.482, 10.939, 15.048], ["Rh", 7.836, 8.283, 15.152]], "upper_crystal": {"fills_the_heights_above_A": 15.2, "vectors_A": [[9.6897, 0.0, 0.0], [2.2361, 11.1804, 0.0], [0.3727, -2.6585, 0.1267]], "atoms_A": [["Rh", 8.217, 5.62, 15.263]]}}, "run_times": ["relaxations of the guest in the boundary's holes, on the learned potential PET-MAD (236 atoms): 959 s on 32 vCPUs (AMD EPYC).", "r²SCAN relaxation of the boundary with its guest, in our DFT code (236 atoms): 698 s on 32 vCPUs (Intel Xeon).", "r²SCAN single points of the grains' perfect crystals, in our DFT code, 2 runs (1 atoms): 9 to 11 s each on one H200.", "r²SCAN relaxation of the clean boundary, in our DFT code (234 atoms): 13 s on one H200.", "relaxations of the guest in the perfect crystal's holes, on the learned potential PET-MAD (145 atoms): 76 s on 32 vCPUs (AMD EPYC).", "r²SCAN relaxation of the guest in the perfect crystal, in our DFT code, 3 runs (144 to 145 atoms): 12 to 27 s each on one H200.", "r²SCAN single point of the perfect supercell, in our DFT code, 2 runs (144 atoms): 12 to 71 s each on one H200.", "r²SCAN single point of the guest in the perfect crystal, in our DFT code (145 atoms): 108 s on one H200.", "PBEsol relaxation of the bulk, in our DFT code (1 atoms): 6 s on 16 vCPUs (AMD EPYC).", "PBEsol single point of the guest in the perfect crystal, in our DFT code (145 atoms): 65 s on one H200.", "PBEsol single point of the perfect supercell, in our DFT code (144 atoms): 40 s on one H200.", "RPBE relaxation of the bulk, in our DFT code (1 atoms): 6 s on 16 vCPUs (AMD EPYC).", "RPBE single point of the guest in the perfect crystal, in our DFT code (145 atoms): 72 s on one H200.", "RPBE single point of the perfect supercell, in our DFT code (144 atoms): 49 s on one H200.", "r²SCAN single point of the bicrystal with its guests, in our DFT code (236 atoms): 110 s on one H100.", "PBEsol single point of the bicrystal with its guests, in our DFT code (236 atoms): 50 s on one H100.", "PBEsol single points of the grains' perfect crystals, in our DFT code (1 atoms): 9 s on one H200.", "RPBE single point of the bicrystal with its guests, in our DFT code (236 atoms): 56 s on one H100.", "RPBE single points of the grains' perfect crystals, in our DFT code (1 atoms): 26 s on one H200.", "r²SCAN single point of the bicrystal, in our DFT code (234 atoms): 86 s on one H200.", "PBEsol single point of the bicrystal, in our DFT code (234 atoms): 45 s on one H200.", "RPBE single point of the bicrystal, in our DFT code (234 atoms): 47 s on one H200.", "r²SCAN transmission in our DFT code (353 atoms): 368 s on one H100.", "PBEsol transmission in our DFT code (353 atoms): 350 s on one H100.", "LAK transmission in our DFT code (353 atoms): 402 s on one H100.", "r²SCAN transmission in our DFT code (352 atoms): 348 s on one H200.", "PBEsol transmission in our DFT code (352 atoms): 301 s on one H200.", "LAK transmission in our DFT code (352 atoms): 393 s on one H200.", "r²SCAN relaxation of the boundary with its guests taken out again, in our DFT code (234 atoms): 787 s on 32 vCPUs (Intel Xeon)."]}